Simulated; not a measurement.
{"formula": "CdZnSi2P4", "space_group": "I-4", "property": "orbital make-up of the electronic states", "method": {"name": "r²SCAN, with Löwdin's projections of the states", "program": "our DFT code", "known_error": "In our tests on 61 crystals, our DFT code and VASP agreed within 0.05 eV on a centre and 1 point on a share nine times in ten, but another choice of orbitals often changes a share by 10 to 60% of itself, and typically moves a centre by 0.1 eV, or by 0.3 for an early metal's d and 0.7 for a metal's p."}, "notes": ["Our DFT code projects the states on free atoms' orbitals, made orthogonal by Löwdin's method, and our own script averages over energy, so counts and shares are approximate.", "A shell's centre is the mean energy of the middle 80% of its filled states, over all its element's atoms, and its marks are the means around their 10% and 90% points. Its count includes its share of the bonds, so a formally empty shell has one too.", "In our tests against measurement (in arXiv:1505.05245 and arXiv:2007.11150), r²SCAN put the d states of Zn and Cd 1.6 to 3.2 eV too high.", "Energies are from the valence-band top, and states are counted down to −17 eV. A shell may have gaps between its marks, so its centre is a mean and needn't be a level. Weight in a distant band can pull a mark far out, and the centre too.", "The shares of the highest filled and the lowest empty state are means over any states that are degenerate with them. Those within 0.3 eV can differ, since a flatter band nearby can outweigh that state.", "The remaining notes are on the crystal's structure and ground state.", "The gap in r²SCAN is typically 20 to 30% too narrow, by our tests."], "caution": "Some of these results are doubtful; see the notes after them.", "structure": {"cell": {"a": 5.526, "c": 10.512}, "sites": [["Cd", "2a", 0, 0, 0], ["Zn", "2c", 0, 0.5, 0.25], ["Si", "2b", 0, 0, 0.5], ["Si", "2d", 0, 0.5, 0.75], ["P", "8g", 0.2184, 0.2384, 0.6304]], "relaxed_in": "r²SCAN", "starting_structure": "a calculated one from the Open Quantum Materials Database"}, "values": {"filled_shells": {"Cd 4d": {"electrons_per_atom": 10.0, "centre_eV": -8.21, "lower_mark_eV": -8.6, "upper_mark_eV": -7.6}, "Zn 3d": {"electrons_per_atom": 10.0, "centre_eV": -6.69, "lower_mark_eV": -7.0, "upper_mark_eV": -6.2}, "Si 3p": {"electrons_per_atom": 2.4, "centre_eV": null, "lower_mark_eV": null, "upper_mark_eV": -2.0}, "P 3p": {"electrons_per_atom": 4.1, "centre_eV": -2.9, "lower_mark_eV": -6.9, "upper_mark_eV": -0.6}}, "shares_within_0.3_eV_of_the_valence_band_top_percent": {"P 3p": 86, "Si 3p": 3, "Cd 4d": 2, "Zn 3d": 2, "the rest": 7}, "shares_within_0.3_eV_of_the_conduction_band_bottom_percent": {"Si 3p": 38, "P 3p": 18, "the rest": 44}, "shares_of_the_highest_filled_state_percent": {"P 3p": 86, "Si 3p": 3, "Zn 3d": 2, "Cd 4d": 2, "the rest": 7}, "shares_of_the_lowest_empty_state_percent": {"Si 3p": 43, "P 3p": 9, "Cd 4d": 1, "the rest": 47}}, "ground_state": {"method": "r²SCAN", "program": "our DFT code", "energy_above_hull_meV_per_atom": 14, "magnetic_order": "none"}, "notes_on_the_results": {"notes": ["Part of Si 3p lies far down, among the s bands, which pull its lower mark down to −11.0 eV, and can pull its centre too, which comes out at −5.47 eV, so neither is given as a value.", "The rest of the states lies in shells that aren't named, such as most elements' outer s, or in no orbital, as between the atoms. At the conduction-band bottom it is so large that the named shells are a poor description. Most metals' empty p shells aren't projected on, so their neighbours' counts and shares take in part of that weight."]}, "run_times": {"this_property": ["Our DFT code, r²SCAN single point with density of states (8 atoms, 5×5×5 k-mesh, 12×12×12 k-mesh for the density of states): 14 s on 16 vCPUs (AMD EPYC)."]}}